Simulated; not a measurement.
{"formula": "Cu2AuZn5", "space_group": "Fmmm", "property": "plasma frequency and Fermi velocity", "method": {"name": "r²SCAN", "program": "The DFT code and BoltzTraP2 26.3.1", "known_error": "In our tests on 28 metals, its plasma frequencies missed the measured ones by 13% in the median and were mostly too high, most of all in the magnets Fe and FeSn, at 1.7 and 2.6 times the measured."}, "notes": ["BoltzTraP2 interpolated the bands from 779 irreducible k-points. The sums over the Fermi surface are at 300 K, without spin–orbit coupling. The plasma frequency is Drude's, unscreened. All electrons are taken to have one mean free path λ, which isn't calculated. Correlations that make electrons heavier are left out."], "caution": "The crystal's structure or ground state is in some doubt; see the notes after the results.", "values": {"plasma_frequency_eV": 8.51, "rms_fermi_velocity_1e5_m_per_s": 13.0, "resistivity_times_mean_free_path_1e-16_ohm_m2": 9.15, "lowest_plasma_frequency_eV": 8.26, "highest_plasma_frequency_eV": 8.7, "resistivity_times_mean_free_path_along_best_axis_1e-16_ohm_m2": 9.05, "resistivity_times_mean_free_path_along_worst_axis_1e-16_ohm_m2": 9.35}, "structure": {"cell": {"a": 5.491, "b": 7.128, "c": 11.161}, "sites": [["Cu", "8i", 0, 0, 0.2549], ["Au", "4a", 0, 0, 0], ["Zn", "4b", 0, 0, 0.5], ["Zn", "16j", 0.25, 0.25, 0.1336]], "relaxed_in": "r²SCAN", "starting_structure": "a calculated one from the Alexandria database"}, "ground_state": {"method": "r²SCAN", "program": "dft", "energy_above_hull_meV_per_atom": 41, "magnetic_order": "none"}, "notes_on_the_results": {"notes": ["The plasma frequency is 8.70 eV along a, 8.55 along c and 8.26 along b, with a root mean square of 8.51. On their own k-mesh, these sums have 0.22 states per eV and atom at the Fermi level.", "The resistivity times λ is 9.05 × 10⁻¹⁶ Ω m² along c, 9.05 along a and 9.35 along b, with a harmonic mean of 9.15.", "The remaining notes are on the crystal's structure and ground state.", "Started from a learned potential's guess instead, DFT relaxes the crystal into another form, with space group I4/mmm and 13.62 Å³ per atom, which is 9 meV per atom lower, and which the energy above the hull doesn't count."]}, "run_times": {"this_property": ["r²SCAN single point with band energies (8 atoms, 432 k-points, bands at 129 k-points): 19 s on 4 vCPUs (AMD EPYC).", "r²SCAN single point with band energies, 4 runs (8 atoms, 432 k-points): from 11 s to 21 s (both of those: bands at 320 k-points) on 16 vCPUs (AMD EPYC), summing to 58 s.", "BoltzTraP2, band interpolation and Boltzmann transport, 3 runs (8 atoms, 4 bands): from 9 s (129 irreducible k-points) to 11 s (779 irreducible k-points) on 4 vCPUs (AMD EPYC), summing to 30 s.", "Together these used 19 vCPU-minutes."]}}